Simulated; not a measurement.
{"property": "binding energies and charge levels of a defect pair", "host": "β-Si₃N₄", "formula": "Si3N4", "space_group": "P6_3/m", "defect": "O on a site of N next to Si on a site of N", "symbol": "O_N–Si_N", "method": "The defects' values and the gaps are calculated by DFT, and not measured. The main ones are the hybrid HSE06's, with PBE0's and r²SCAN's beside them where those were obtained. The program is the DFT code, a plane-wave PAW code, at 420 eV, with one mean-value k-point in each supercell. In every functional the cell is held at r²SCAN's lattice, and the host's sites and the distances between them are r²SCAN's. At each charge r²SCAN relaxed many starts in the small cell (sites, bonds made or broken, spins and random moves), and the best of those in the main cell. HSE06 then relaxed the best few at the charges that might be stable, with further starts where a carrier might settle on one atom. PBE0, whose gap is wider, relaxed HSE06's lowest states again. Charged cells have Kumagai and Oba's correction (Phys. Rev. B 89, 195205), by our own code, with the static permittivity. Band edges are the perfect crystal's in the same functional, a hybrid's from a coarse mesh plus r²SCAN's change to a fine one, and they aren't shifted to the measured gap. As a check of the size, r²SCAN's lowest structures were relaxed again in the large cell. There is no spin–orbit coupling, dispersion term or vibrational energy. Each run's spin is collinear and fixed. Open shells with no net spin were tried only on dangling bonds in a covalent crystal, or where some moments had turned over by themselves. Holes on separate anions were mostly tried only with parallel spins, so their net spin is undecided.", "known_error": "Against 60 measured levels of pairs, most of them in Si and none a deep one in an oxide, this method's HSE06 missed by 0.09 eV on average and by at most 0.42, so close levels or spins may be in the wrong order, and 14 of the 60 came out metastable or at or beyond a band's edge. Against 18 measured binding energies HSE06 missed by 0.21 eV on average and by at most 0.74, nearly always binding too strongly. Other functionals' values weren't checked against measurements. Levels in wide-gap oxides and nitrides are probably less sure, since they move with the share of exact exchange. The large cell moved about 95% of r²SCAN's levels and bindings by 0.09 eV or less, though it tends to move a layered host's further. Searching 61 defects again, with three times the random moves, found a lower state in HSE06 for 5 of them, by 0.2 to 0.5 eV, and at 7 of 183 stable charges.", "definitions": "The two parts are nearest neighbours of their kinds of site, and an interstitial lies beside its partner or on an atom beside it. A binding energy is the separate parts' energy less the pair's, so it's positive where they attract. At a fixed charge the parts share it in the cheapest way that their counted states allow, which may leave a hole (h⁺) or an electron (e⁻) to the crystal. At a given Fermi level each has its own stable charge, and electrons come and go at that level. A neutral defect is the lowest of its neutral state and its charged ones with their carriers given to the crystal, at the band's edge or self-trapped. Each charge has the lowest sites, shape and spin that were found for it, so a level may join states on unlike sites. Levels are thermodynamic. Stable charges, structures and unlabelled values are HSE06's. A level at or just beyond an edge is of a localised state, and may lie inside the real gap, above all where HSE06's is too narrow. Another functional's values are for the same charges, from its own valence band, and may lie outside its own gap. They're left out where no such state was obtained in it, or its lowest isn't counted. A state isn't counted if a carrier has over 30% of its weight spread on the far half of the atoms, so shallow, hydrogen-like levels are missing, and such a donor or acceptor shows as charged across the gap. Nor is one in which the host breaks down at an extreme charge, by joining its anions with more holes than the parts bring or by further atoms leaving their sites, though most that have a milder charge's shape do count, as do most pairs with v_O at +2. Such states weren't searched in full. A state's energy is its cell's less the perfect cell's, with its electrons exchanged at the valence band's top and no reservoir for its atoms. Its nearest atoms are in Å from its middle. An atom's moment is the spin in its share of the cell, which can be a neighbour's dangling bond's. A small v is a vacancy.", "notes_with_values_in_HSE06_unless_they_name_another_method": ["Some of these results are doubtful; see the notes after them."], "band_gap_eV": {"HSE06": 5.78, "PBE0": 6.54, "r2SCAN": 4.99}, "binding_energies": {"at_fixed_charge": [{"reaction": "O_N(+1) + Si_N(+1) → O_N–Si_N(+2)", "binding_eV": {"HSE06": -0.68, "PBE0": -0.68, "r2SCAN": -0.68, "r2SCAN_in_the_large_cell": -0.68}}, {"reaction": "O_N(+1) + Si_N(-1) → O_N–Si_N(0)", "binding_eV": {"HSE06": 0.73, "PBE0": 0.73, "r2SCAN": 0.74, "r2SCAN_in_the_large_cell": 0.73}}, {"reaction": "O_N(0) + Si_N(-1) → O_N–Si_N(-1)", "binding_eV": {"HSE06": 0.93, "PBE0": 0.93, "r2SCAN": 0.91, "r2SCAN_in_the_large_cell": 0.82}}, {"reaction": "O_N(-1) + Si_N(-1) → O_N–Si_N(-2)", "binding_eV": {"HSE06": 0.36, "PBE0": 0.35, "r2SCAN": 0.34, "r2SCAN_in_the_large_cell": 0.3}}, {"reaction": "O_N(-3) + Si_N(-1) → O_N–Si_N(-4)", "binding_eV": {"HSE06": 0.1, "PBE0": 0.08, "r2SCAN": 0.09, "r2SCAN_in_the_large_cell": 0.1}}], "by_fermi_level_in_HSE06": [{"fermi_level": "the valence band's top", "reaction": "O_N(+1) + Si_N(+2) + e⁻ → O_N–Si_N(+2)", "binding_eV": {"HSE06": -0.9}}, {"fermi_level": "mid-gap", "reaction": "O_N(+1) + Si_N(+1) + 2 e⁻ → O_N–Si_N(0)", "binding_eV": {"HSE06": 0.04}}, {"fermi_level": "the conduction band's bottom", "reaction": "O_N(-3) + Si_N(-1) → O_N–Si_N(-4)", "binding_eV": {"HSE06": 0.1}}], "between_neutral_defects_in_HSE06": {"binding_eV": {"HSE06": 2.09}, "with_their_carriers_in_the_crystal": []}}, "stable_charges_in_HSE06": [2, 0, -1, -2, -4], "charge_transition_levels": [{"transition": "(+2/0)", "above_valence_band_eV": {"HSE06": 2.53, "PBE0": 2.91, "r2SCAN": 1.86, "r2SCAN_in_the_large_cell": 1.87}, "below_conduction_band_in_HSE06_eV": 3.25}, {"transition": "(0/-1)", "above_valence_band_eV": {"HSE06": 3.94, "PBE0": 4.33, "r2SCAN": 3.26, "r2SCAN_in_the_large_cell": 3.34}, "below_conduction_band_in_HSE06_eV": 1.83}, {"transition": "(-1/-2)", "above_valence_band_eV": {"HSE06": 4.33, "PBE0": 4.73, "r2SCAN": 3.78, "r2SCAN_in_the_large_cell": 3.72}, "below_conduction_band_in_HSE06_eV": 1.44}, {"transition": "(-2/-4)", "above_valence_band_eV": {"HSE06": 5.31, "PBE0": 5.71, "r2SCAN": 4.66, "r2SCAN_in_the_large_cell": 4.64}, "below_conduction_band_in_HSE06_eV": 0.47}], "levels_of_metastable_charges_between": [{"transition": "(+2/+1)", "above_valence_band_eV": {"HSE06": 3.18, "r2SCAN": 2.46}, "below_conduction_band_in_HSE06_eV": 2.59}, {"transition": "(+1/0)", "above_valence_band_eV": {"HSE06": 1.88, "r2SCAN": 1.25}, "below_conduction_band_in_HSE06_eV": 3.9}, {"transition": "(-2/-3)", "above_valence_band_eV": {"HSE06": 5.59, "r2SCAN": 4.91}, "below_conduction_band_in_HSE06_eV": 0.18}, {"transition": "(-3/-4)", "above_valence_band_eV": {"HSE06": 5.02, "r2SCAN": 4.41}, "below_conduction_band_in_HSE06_eV": 0.75}], "parts_alone": {"O_N": {"stable_charges_in_HSE06": [1, -1, -3], "charge_transition_levels": [{"transition": "(+1/-1)", "above_valence_band_eV": {"HSE06": 3.95, "PBE0": 4.34, "r2SCAN": 3.32, "r2SCAN_in_the_large_cell": 3.32}, "below_conduction_band_in_HSE06_eV": 1.83}, {"transition": "(-1/-3)", "above_valence_band_eV": {"HSE06": 5.18, "PBE0": 5.57, "r2SCAN": 4.53, "r2SCAN_in_the_large_cell": 4.54}, "below_conduction_band_in_HSE06_eV": 0.59}], "levels_of_metastable_charges_between": [{"transition": "(+1/0)", "above_valence_band_eV": {"HSE06": 4.14, "PBE0": 4.53, "r2SCAN": 3.44, "r2SCAN_in_the_large_cell": 3.43}, "below_conduction_band_in_HSE06_eV": 1.63}, {"transition": "(0/-1)", "above_valence_band_eV": {"HSE06": 3.75, "PBE0": 4.14, "r2SCAN": 3.21, "r2SCAN_in_the_large_cell": 3.21}, "below_conduction_band_in_HSE06_eV": 2.02}, {"transition": "(-2/-3)", "above_valence_band_eV": {"HSE06": 4.42, "r2SCAN": 3.74}, "below_conduction_band_in_HSE06_eV": 1.36}]}, "Si_N": {"stable_charges_in_HSE06": [2, 1, -1], "charge_transition_levels": [{"transition": "(+2/+1)", "above_valence_band_eV": {"HSE06": 0.22, "PBE0": 0.59, "r2SCAN": -0.24, "r2SCAN_in_the_large_cell": -0.23}, "below_conduction_band_in_HSE06_eV": 5.55}, {"transition": "(+1/-1)", "above_valence_band_eV": {"HSE06": 3.23, "PBE0": 3.62, "r2SCAN": 2.57, "r2SCAN_in_the_large_cell": 2.58}, "below_conduction_band_in_HSE06_eV": 2.54}], "levels_of_metastable_charges_between": [{"transition": "(+1/0)", "above_valence_band_eV": {"HSE06": 3.68, "PBE0": 4.06, "r2SCAN": 2.96, "r2SCAN_in_the_large_cell": 2.99}, "below_conduction_band_in_HSE06_eV": 2.1}, {"transition": "(0/-1)", "above_valence_band_eV": {"HSE06": 2.79, "PBE0": 3.18, "r2SCAN": 2.18, "r2SCAN_in_the_large_cell": 2.16}, "below_conduction_band_in_HSE06_eV": 2.99}]}}, "states": [{"method": "HSE06", "charge": 4, "stable_for_fermi_levels_eV": null, "net_spin_μB": 2, "structure": "One O lies on a 3-fold site of N, with 3 Si at 1.81 Å. One Si lies 0.73 Å from a 3-fold site of N, with 1 N at 1.82 Å and 3 Si at 2.33 Å. Those two atoms are 3.52 Å apart. Its largest moments, in μB, are 0.66 on Si, 0.14 on Si, 0.14 on Si and 0.14 on Si.", "energy_eV": {"HSE06": -431.398}, "of_which_Kumagai_Oba_correction_eV": 3.532}, {"method": "HSE06", "charge": 3, "stable_for_fermi_levels_eV": null, "net_spin_μB": 1, "structure": "One O lies on a 3-fold site of N, with 3 Si at 1.81 to 1.83 Å. One Si lies 0.67 Å from a 3-fold site of N, with 1 N at 1.86 Å and 3 Si at 2.21 to 2.32 Å. Those two atoms are 3.45 Å apart. Its largest moments, in μB, are 0.32 on Si and 0.16 on Si.", "energy_eV": {"HSE06": -432.014}, "of_which_Kumagai_Oba_correction_eV": 2.049}, {"method": "HSE06", "charge": 2, "stable_for_fermi_levels_eV": [0.0, 2.53], "net_spin_μB": 0, "structure": "One Si lies 0.61 Å from a 3-fold site of N, with 1 N at 1.91 Å and 3 Si at 2.18 Å. One O lies on a 3-fold site of N, with 3 Si at 1.82 to 1.83 Å. Those two atoms are 3.39 Å apart.", "energy_eV": {"HSE06": -432.221}, "of_which_Kumagai_Oba_correction_eV": 0.925, "nearest_atoms": ["Si 0.00 0.00 1.70", "O 0.00 0.00 -1.70", "Si 1.67 0.72 -1.80", "Si -1.46 1.08 -1.80", "Si -0.21 -1.81 -1.80", "N 0.00 0.00 3.60", "Si -0.19 -2.10 1.13", "Si 1.91 0.88 1.13", "Si -1.72 1.21 1.13"], "next_state_found": {"method": "HSE06", "higher_by_eV": {"HSE06": 0.02}, "net_spin_μB": 0, "structure": "One O lies on a 3-fold site of N, with 3 Si at 1.77 to 1.78 Å. One Si lies 0.59 Å from a 3-fold site of N, with 1 N at 1.91 Å and 3 Si at 2.18 to 2.19 Å. Those two atoms are 3.06 Å apart."}}, {"method": "HSE06", "charge": 1, "stable_for_fermi_levels_eV": null, "net_spin_μB": 1, "structure": "One O lies on a 3-fold site of N, with 3 Si at 1.71 to 1.85 Å. One Si lies 0.37 Å from a 3-fold site of N, with 3 Si at 2.12 to 2.13 Å. Those two atoms are 2.76 Å apart. Its largest moments, in μB, are 0.55 on Si.", "energy_eV": {"HSE06": -429.039}, "of_which_Kumagai_Oba_correction_eV": 0.278}, {"method": "HSE06", "charge": 0, "stable_for_fermi_levels_eV": [2.53, 3.94], "net_spin_μB": 0, "structure": "One Si lies between the sites, with 4 Si at 2.15 to 2.75 Å, 1 N at 2.77 Å and 1 O at 2.78 Å. One O lies on a 3-fold site of N, with 3 Si at 1.70 to 1.92 Å. A 3-fold site of N is empty, 1.11 Å from the Si and 3.03 Å from the O. Those two atoms are 2.78 Å apart.", "energy_eV": {"HSE06": -427.164}, "of_which_Kumagai_Oba_correction_eV": 0, "nearest_atoms": ["Si 0.29 -0.78 0.52", "O 0.54 1.50 -1.04", "Si 1.39 1.84 -2.47", "Si -0.89 0.20 -1.01", "Si 1.33 1.77 0.58", "Si -0.81 0.29 2.08", "Si -0.63 -2.73 0.51"], "next_state_found": {"method": "HSE06", "higher_by_eV": {"HSE06": 0.06}, "net_spin_μB": 0, "structure": "One Si lies between the sites, with 3 Si at 2.16 to 2.19 Å, 1 O at 2.68 Å and 1 N at 2.78 Å. One O lies 0.34 Å from a 3-fold site of N, with 2 Si at 1.63 to 1.67 Å. A 3-fold site of N is empty, 1.00 Å from the Si and 3.11 Å from the O. Those two atoms are 2.68 Å apart. Of the host's other atoms, these have drawn together: Si–N from 3.11 to 2.15 Å."}}, {"method": "HSE06", "charge": -1, "stable_for_fermi_levels_eV": [3.94, 4.33], "net_spin_μB": 1, "structure": "One Si lies between the sites, with 4 Si at 2.17 to 2.54 Å and 1 N at 2.81 Å. One O lies 0.76 Å from a 3-fold site of N, with 2 Si at 1.59 to 1.66 Å. A 3-fold site of N is empty, 1.09 Å from the Si and 3.19 Å from the O. Those two atoms are 2.89 Å apart. Its largest moments, in μB, are 0.40 on Si, 0.12 on Si and 0.11 on Si.", "energy_eV": {"HSE06": -423.222}, "of_which_Kumagai_Oba_correction_eV": 0.143, "nearest_atoms": ["Si 0.39 -0.67 0.62", "O 0.30 1.45 -1.34", "Si 1.46 1.75 -2.39", "Si -0.77 0.24 -0.97", "Si -0.66 0.26 2.30", "Si -0.48 -2.68 0.69", "Si 1.44 1.62 0.92"], "next_state_found": {"method": "HSE06", "higher_by_eV": {"HSE06": 0.24}, "net_spin_μB": 1, "structure": "One Si lies between the sites, with 3 Si at 2.14 to 2.31 Å, 1 O at 2.76 Å and 1 N at 2.77 Å. One O lies 0.46 Å from a 3-fold site of N, with 2 Si at 1.64 Å. A 3-fold site of N is empty, 1.35 Å from the Si and 3.24 Å from the O. Those two atoms are 2.76 Å apart. Its largest moments, in μB, are 0.37 on Si and 0.19 on Si."}}, {"method": "HSE06", "charge": -2, "stable_for_fermi_levels_eV": [4.33, 5.31], "net_spin_μB": 0, "structure": "One Si lies between the sites, with 4 Si at 2.17 to 2.69 Å and 1 N at 2.76 Å. One O lies between the sites, with 2 Si at 1.63 to 1.64 Å. A 3-fold site of N is empty, 1.10 Å from the Si and 3.26 Å from the O. A 3-fold site of N is empty, 2.30 Å from the Si and 1.20 Å from the O. The two empty sites are 2.81 Å apart. Those two atoms are 3.06 Å apart.", "energy_eV": {"HSE06": -418.889}, "of_which_Kumagai_Oba_correction_eV": 0.666, "nearest_atoms": ["Si 0.33 -1.00 0.79", "O -0.19 1.17 -1.30", "Si 1.37 1.39 -1.74", "Si -0.99 -0.11 -0.70", "Si 1.51 1.41 0.88", "Si -0.67 -0.03 2.48", "Si -0.56 -2.98 0.94", "N -2.36 0.93 -0.46", "N 0.73 0.82 -3.44"], "next_state_found": {"method": "HSE06", "higher_by_eV": {"HSE06": 0.04}, "net_spin_μB": 0, "structure": "One O lies 0.68 Å from a 3-fold site of N, with 2 Si at 1.57 to 1.67 Å. One Si lies between the sites, with 3 Si at 2.18 to 2.20 Å. A 3-fold site of N is empty, 3.33 Å from the O and 1.07 Å from the Si. Those two atoms are 2.95 Å apart. Of the host's other atoms, these have drawn together: Si–Si from 3.05 to 2.45 Å."}}, {"method": "HSE06", "charge": -3, "stable_for_fermi_levels_eV": null, "net_spin_μB": 1, "structure": "One Si lies 0.79 Å from a 3-fold site of N, with 1 O at 1.63 Å, 3 Si at 2.18 to 2.24 Å and 1 N at 2.59 Å. One O lies between the sites, with 2 Si at 1.63 to 1.78 Å. One Si lies 0.92 Å from a 3-fold site of N, with 1 N at 1.91 Å and 3 Si at 2.18 to 2.30 Å. A 4-fold site of Si is empty, 1.48 Å from the Si, 2.88 Å from the O and 1.04 Å from the Si. Its largest moments, in μB, are 0.33 on Si, 0.17 on Si and 0.10 on N.", "energy_eV": {"HSE06": -413.294}, "of_which_Kumagai_Oba_correction_eV": 1.575}, {"method": "HSE06", "charge": -4, "stable_for_fermi_levels_eV": [5.31, 5.78], "net_spin_μB": 0, "structure": "One Si lies between the sites, with 4 Si at 2.20 to 2.46 Å, 1 O at 2.72 Å and 1 N at 2.84 Å. One O lies between the sites, with 3 Si at 1.76 to 1.88 Å and 1 N at 2.25 Å. A 3-fold site of N is empty, 1.58 Å from the Si and 1.19 Å from the O. A 3-fold site of N is empty, 2.14 Å from the Si and 3.91 Å from the O. The two empty sites are 2.81 Å apart. Those two atoms are 2.72 Å apart. Of the host's other atoms, these have drawn together: Si–Si from 3.05 to 2.38 Å.", "energy_eV": {"HSE06": -408.271}, "of_which_Kumagai_Oba_correction_eV": 2.892, "nearest_atoms": ["Si 1.05 -0.29 -0.05", "O -1.45 -0.85 0.87", "Si 1.46 1.96 -2.35", "Si -0.33 0.65 -1.49", "Si -0.41 0.49 1.59", "Si -0.32 -2.07 0.28", "Si 1.71 2.06 0.26", "Si -3.05 -1.70 0.40", "N -1.88 -2.95 0.20", "N -3.61 -0.81 1.85"], "next_state_found": {"method": "HSE06", "higher_by_eV": {"HSE06": 0.08}, "net_spin_μB": 0, "structure": "One O lies between the sites, with 3 Si at 1.75 to 1.84 Å and 2 N at 2.23 Å. One Si lies between the sites, with 4 Si at 2.20 to 2.58 Å and 1 N at 2.81 Å. A 3-fold site of N is empty, 1.94 Å from the O and 1.25 Å from the Si. A 3-fold site of N is empty, 3.94 Å from the O and 2.23 Å from the Si. The two empty sites are 2.81 Å apart. Those two atoms are 3.15 Å apart. Of the host's other atoms, these have drawn together: Si–Si from 3.05 to 2.38 Å."}}, {"method": "HSE06", "charge": -5, "stable_for_fermi_levels_eV": null, "net_spin_μB": 1, "structure": "One O lies between the sites, with 3 Si at 1.74 to 1.83 Å and 2 N at 2.22 to 2.23 Å. One Si lies between the sites, with 4 Si at 2.19 to 2.51 Å and 1 N at 2.80 Å. A 3-fold site of N is empty, 1.97 Å from the O and 1.23 Å from the Si. A 3-fold site of N is empty, 3.96 Å from the O and 2.19 Å from the Si. The two empty sites are 2.81 Å apart. Those two atoms are 3.15 Å apart. Of the host's other atoms, these have drawn together: Si–Si from 3.05 to 2.32 Å. Its largest moments, in μB, are 0.22 on Si, 0.16 on Si and 0.14 on Si.", "energy_eV": {"HSE06": -401.971}, "of_which_Kumagai_Oba_correction_eV": 4.418}, {"method": "HSE06", "charge": -6, "stable_for_fermi_levels_eV": null, "net_spin_μB": 0, "structure": "One O lies between the sites, with 3 Si at 1.75 to 1.81 Å and 2 N at 2.22 to 2.23 Å. One Si lies between the sites, with 4 Si at 2.18 to 2.55 Å. A 3-fold site of N is empty, 1.97 Å from the O and 1.20 Å from the Si. A 3-fold site of N is empty, 3.96 Å from the O and 2.20 Å from the Si. The two empty sites are 2.81 Å apart. Those two atoms are 3.13 Å apart. Of the host's other atoms, these have drawn together: Si–Si from 3.05 to 2.38 Å and Si–Si from 3.05 to 2.25 Å. Of the host's other atoms, these have drawn apart: N–Si from 1.74 to 2.61 Å.", "energy_eV": {"HSE06": -395.459}, "of_which_Kumagai_Oba_correction_eV": 6.484}], "search": {"charges_tried": [-6, -5, -4, -3, -2, -1, 0, 1, 2, 3, 4], "r2SCAN_relaxations_in_the_small_cell": 692, "r2SCAN_relaxations_in_the_main_cell": 86, "HSE06_relaxations": 50}, "host_crystal": {"lattice": "relaxed in r²SCAN", "primitive_cell_Å": ["0.0000 0.0000 -2.9056", "3.8027 -6.5865 0.0000", "-7.6055 0.0000 0.0000"], "atoms_Å": ["Si -4.0126 -3.9121 -2.1792", "Si 0.2099 -2.6744 -0.7264", "Si 1.3817 -5.4311 -0.7264", "Si -5.1844 -1.1554 -2.1792", "Si -2.2112 -1.5190 -2.1792", "Si -1.5916 -5.0676 -0.7264", "N -3.8027 -2.1955 -2.1792", "N 0.0000 -4.3910 -0.7264", "N -2.4278 -4.6168 -2.1792", "N -1.3750 -1.9697 -0.7264", "N -4.8211 -4.4109 -0.7264", "N 1.0184 -2.1756 -2.1792", "N 1.4094 -6.3806 -2.1792", "N -5.2121 -0.2059 -0.7264"], "static_permittivity_in_r2SCAN_xx_yy_zz": [7.7, 7.7, 7.7], "supercells": {"small": {"atoms": 84, "nearest_image_Å": 9.6}, "main": {"atoms": 168, "nearest_image_Å": 13.2, "matrix": [[0, 2, 1], [0, 1, -1], [-4, -1, 0]], "k_point": [0.105, -0.188, -0.292]}, "large": {"atoms": 336, "nearest_image_Å": 16.3}}}, "notes_on_the_results": {"notes_with_values_in_HSE06_unless_they_name_another_method": ["O_N–Si_N(-4) has more electrons than such parts usually hold, near the conduction band, so some may be the host's own.", "O_N–Si_N(-4) has a charge correction of 2.9 eV, so its energy is less sure.", "O_N(0) has more of the host's atoms off their sites than at +1, so its further carriers may be held by the rearranged host as much as by the defect.", "O_N(-1) has more of the host's atoms off their sites than at +1, so its further carriers may be held by the rearranged host as much as by the defect.", "O_N(-3) has more of the host's atoms off their sites than at +1, so its further carriers may be held by the rearranged host as much as by the defect.", "O_N(-3) has more electrons than such parts usually hold, near the conduction band, so some may be the host's own.", "As the cell gives it, Si_N would also take the charge -3 within 0.3 eV of the conduction band. That isn't counted, as those electrons may be the host's own, and so may those of any level as near to that band.", "Si_N(-5) has a state in which atoms of the host have left their sites to take the further electrons, which isn't counted. It would lie under the more positive charges for a Fermi level above 5.75 eV.", "Si_N(+3) has a state in which atoms of the host have joined or left their sites to take the further holes, which isn't counted. It would lie under the less positive charges for a Fermi level below 0.23 eV."]}, "run_times": ["search of many r²SCAN relaxations, four at a time, in the small cell, 15 runs (84 atoms): 503 to 2,027 s each on 16 vCPUs (AMD EPYC, Intel Xeon).", "r²SCAN relaxation, in the main cell, 87 runs: 28 to 198 s each on 8 vCPUs (AMD EPYC, Intel Xeon).", "HSE06 band edges, in the primitive cell (14 atoms): 13 s on 32 vCPUs (AMD EPYC).", "r²SCAN band edges, in the primitive cell, 2 runs (14 atoms): 4 to 16 s each on 32 vCPUs (AMD EPYC).", "HSE06 relaxation, in the main cell, 51 runs: 5 to 12 s each on one H100.", "r²SCAN relaxation, in the large cell: 35 s on 32 vCPUs (AMD EPYC).", "r²SCAN relaxation, in the large cell, 6 runs: 5 to 8 s each on one H100.", "PBE0 relaxation, in the main cell, 7 runs: 5 to 9 s each on one H100.", "PBE0 band edges, in the primitive cell (14 atoms): 11 s on 32 vCPUs (AMD EPYC)."]}